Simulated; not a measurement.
{"formula": "NdPdP", "space_group": "P6_3/mmc", "property": "optical response and colour of a metal", "method": {"name": "r²SCAN", "program": "our DFT code", "known_error": "In our tests on 21 metals, its reflectance near 633 nm missed the measured one by 4 percentage points in the median, but by 19 to 28 in copper, TiN and AuAl₂, and in an earlier test by 38 in VN."}, "notes": ["The spectrum is that of independent particles, without local fields or spin–orbit coupling. The free electrons' damping isn't calculated, but taken as 0.1 eV. The transitions between bands are smeared by 0.1 eV, and their lifetimes, which would smooth peaks and dips, are left out.", "A reflectance is a flat surface's at normal incidence, and the colour is that of its mirror reflection in daylight. They and ε are means over polarisations. The film is free-standing and has that mean ε, and the sunlight is AM1.5G. The sphere is far smaller than the wavelength, and a value for a range is a mean over photon energy. The dip is the lowest clear local minimum from 390 to 750 nm, and its place is only rough.", "The 4f electrons of Nd are held in the core, so every transition from or to them is missing.", "The lowest plasmon is taken as the first energy at which ε₁ rises through zero with an ε₂ under 2, or under 5 if that zero is sharp. The strongest peak of energy loss can lie far higher. Over 8 eV ε₁ often grazes zero, so the plasmon can be many eV wide, and another zero could have counted. Its energy hasn't been tested against measurement.", "The remaining notes are on the crystal's structure and ground state.", "Nd is calculated as trivalent, with its 4f electrons held in the core, so their moment and levels are left out. Its PAW file is pslibrary's, regenerated with an added f projector that was set by agreement with VASP."], "structure": {"cell": {"a": 4.213, "c": 7.886}, "sites": [["Nd", "2a", 0, 0, 0], ["Pd", "2c", "1/3", "2/3", 0.25], ["P", "2d", "1/3", "2/3", 0.75]], "relaxed_in": "r²SCAN", "starting_structure": "a measured one from the Crystallography Open Database"}, "values": {"unscreened_plasma_energy_of_free_electrons_eV": 2.76, "least_unscreened_plasma_energy_over_polarisations_eV": 1.64, "polarisation_of_plasmon_and_onset": "across c", "lowest_plasmon_eV": 15.18, "interband_onset_eV": null, "reflectance_percent": {"450 nm": 34, "550 nm": 46, "633 nm": 49, "650 nm": 49}, "permittivity_at_633_nm": {"ε1": 4.8, "ε2": 19}, "dip_in_reflectance": {"wavelength_nm": 430, "reflectance_percent": 33}, "interband_ε2": {"0.5 eV": 2.8, "0.75 eV": 2.3, "1 eV": 2.5, "1.25 eV": 8.5, "1.5 eV": 29, "2 eV": 18, "3 eV": 8.7, "5 eV": 8.3}, "colour_CIELAB": {"L*": 73, "a*": -1, "b*": 13, "C*": 13}, "sunlight_absorbed_by_an_opaque_piece_percent": 55, "daylight_through_a_10_nm_film_percent": 31, "width_of_hyperbolic_range_eV": 0.23, "absorption_of_a_small_sphere_in_water_um2_per_um3": {"400 to 700 nm": 15, "700 to 1350 nm": 3.2}, "mean_interband_ε2_from_800_to_2500_nm": 8.4}, "ground_state": {"method": "r²SCAN", "program": "our DFT code", "energy_above_hull_meV_per_atom": 0, "magnetic_order_without_4f_moments": "none"}, "notes_on_the_results": {"notes": ["The free electrons' plasma energy is 2.76 eV (3.2 across c and 1.6 along c). The plasmon is given for light polarised across c, where the crystal conducts best. That polarisation's ε₁ first rises through zero at 0.74 eV, but with an ε₂ of 5.7 that is too damped to count as a plasmon. The lowest zero that is sharp, or has little loss, is the plasmon at 15.18 eV.", "Up to 8 eV, the mean ε₂ of the transitions between bands has local peaks of 28 at 1.5 eV, 13 at 3.7 eV and 7.8 at 7.2 eV. For light polarised across c, the ε₂ of the transitions between bands is already over 1 at 0.3 eV, the lowest energy that is looked at, so no onset is given. A clear window, in which it stays under 1 just above the plasmon, is looked for only where the plasmon lies under 5 eV.", "At 633 nm, depending on the polarisation, it reflects 51% across c and 44% along c, a contrast of 8 points by the unrounded values.", "Between 0.5 and 5 eV, a small sphere of it in water absorbs with its most prominent peak at 0.70 eV, where its cross-section for each volume is 8.1 μm² per μm³ and ε is −2.6 + 6.1i for the polarisation that absorbs most. By 5 eV that cross-section has risen further, to 51. The sphere's plasmon needs ε₁ near −3.5 and a small ε₂.", "From 0.41 eV to 0.64 eV the crystal is hyperbolic: ε₁ is negative for one polarisation and positive for another, and in both larger in size than ε₂. The loss matters least at 0.48 eV, where ε is −31 + 13i across c and 8.4 + 2.4i along c. Its lower end is set by the positive ε₁, and just beyond it ε is 3.3 + 4.0i along c. Its upper end is set by the negative ε₁, and just beyond it ε is −6.5 + 6.7i across c."]}, "run_times": {"this_property": ["Our DFT code, r²SCAN single point with independent-particle optics (6 atoms, 600 k-points, 56 empty bands): 4.5 min on 4 vCPUs (AMD EPYC)."]}}